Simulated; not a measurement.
{"formula": "Ca8As5Br", "space_group": "I-4", "property": "refractive index and optical absorption", "method": {"name": "r²SCAN+rVV10 by independent particles, moved to HSE06's gap, without excitons, local fields, phonons or spin–orbit coupling", "program": "dft", "known_error": "In our tests on 54 crystals with direct gaps over 1.2 eV, it missed the refractive index measured below the gap by 3% on average, while Abbe numbers were about a quarter too high, and absorption near the edge was often only half the measured."}, "notes": ["The onsets share the error of HSE06's gap. In our tests on 150 semiconductors to which it gave 1 to 4 eV, HSE06 missed the measured gap by 0.3 eV on average, and was up to about 1 eV too narrow in ionic ones.", "The remaining notes are on the crystal's structure and ground state.", "The gap in r²SCAN+rVV10 is typically 20 to 30% too narrow, by our tests."], "caution": "Some of these results are doubtful; see the notes after them.", "values": {"refractive_index_at_long_wavelengths": 2.8, "electronic_permittivity": 7.82, "refractive_index_at_589_nm": 3.33, "refractive_index_at_589_nm_by_polarisation": {"across c": 3.3, "along c": 3.39}, "birefringence_at_long_wavelengths": 0.032, "birefringence_at_589_nm": 0.089, "abbe_number": null, "onset_of_direct_absorption_at_1_per_μm_eV": 2.32, "onset_above_band_gap_eV": 0.19, "onset_of_direct_absorption_at_10_per_μm_eV": 2.53, "direct_absorption_at_589_nm_per_μm": 0, "efficiency_of_an_ideal_solar_cell_0.5_μm_thick_by_direct_absorption_percent": 15.2}, "structure": {"cell": {"a": 8.936, "c": 8.911}, "sites": [["Ca", "8g", 0.0718, 0.3109, 0.9301], ["Ca", "8g", 0.0725, 0.1683, 0.3056], ["As", "2a", 0, 0, 0], ["As", "8g", 0.1333, 0.2489, 0.6182], ["Br", "2c", 0, 0.5, 0.25]], "relaxed_in": "r²SCAN+rVV10", "starting_structure": "a calculated one from the Alexandria database"}, "ground_state": {"method": "r²SCAN+rVV10", "program": "dft", "energy_above_hull_meV_per_atom": 0, "magnetic_order": "none"}, "notes_on_the_results": {"notes": ["Every transition is moved up by 0.28 eV, which makes the least direct gap 2.12 eV, as in HSE06. That is also its band gap.", "The transition across r²SCAN+rVV10's least direct gap, at Γ, is weak: its Kane energy 2|p|²/m is 0.13 eV, as a mean over polarisations (0.20 across c and 0.00 along c). That is summed over the 2 transitions within about 0.03 eV of the lowest. The first transition at that point whose mean Kane energy is 1 eV or more lies 0.21 eV higher.", "The polarisations' onsets lie close together: their spread, from where one reaches 1 per μm to where all do, is 0.01 eV.", "Up to 9 eV, the mean ε₂, smoothed by 0.1 eV, has peaks of 12 at 3.2 eV and 9.2 at 5.1 eV.", "The mean index rises by 0.8310 from 656 to 486 nm, for an Abbe number of 2.8, which doesn't count, since the crystal absorbs at or near those wavelengths.", "Sunlight (AM1.5G) offers 12.0 mA/cm² above the band gap of 2.12 eV, of which a film 500 nm thick on a mirror, with no reflection at its front, absorbs 9.1. With only the radiative loss of a perfect absorber with that gap, a film's efficiency would be 15.2%.", "Spin–orbit coupling, which is left out, narrows the band gap by 0.07 eV, and may move the onsets by as much. The absorption at 589 nm could then be much stronger."]}, "run_times": {"this_property": ["HSE06 single point with band energies (14 atoms, 3×3×3 k-mesh, bands at 4 k-points): 19 s on 16 vCPUs (AMD EPYC).", "r²SCAN+rVV10 single point with independent-particle optics (14 atoms, 4×4×4 k-mesh, 186 bands, k·p interpolation between the k-points): 2.1 min on 4 vCPUs (Intel Xeon).", "r²SCAN+rVV10 single point with independent-particle optics (14 atoms, 4×4×4 k-mesh, 1 k-point for the optics, 65 empty bands): 57 s on 4 vCPUs (Intel Xeon).", "Together these used 17 vCPU-minutes."]}}